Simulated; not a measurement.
{"reaction": "MnCp2 → MnCp + Cp", "what": "Loss of Cp from bis(cyclopentadienyl)manganese as a radical, in the gas", "ligands": {"Cp": "cyclopentadienyl"}, "about": "Each species is calculated as one uncharged molecule in vacuum, in its lowest form found, whatever its form in a real solid, liquid or vapour. Molecules are chosen to fill series, and some have never been made.", "series": ["Loss of Cp from MCp2 as a radical, in the gas", "Loss of X from MnX2 as a radical, in the gas"], "method": {"program": "The DFT code, in Gaussian basis sets, with all electrons and scalar relativity (X2C).", "structures": "Shapes, conformers and spins were searched with the learned potential OrbMol-v2. The lowest few of each spin were then relaxed in PBE0-D3(BJ), which also gave the harmonic vibrations. That used x2c-TZVPPall on C and H, and the energies' basis on other atoms.", "energies": "Single points on those structures, each with a search for lower electronic states, in x2c-TZVPPall (quadruple zeta from K on) with added diffuse functions, and with no counterpoise correction. Open shells are unrestricted, and so is a singlet where that lowers it. Each species has the spin that is lowest in ωB97M-V, which is the main method. ωB97M(2) is a double hybrid. Its second-order term can fail badly for a partly filled d shell, above all in the first row.", "CCSD(T)": "On restricted Hartree–Fock orbitals, in x2c-TZVPPall, plus MP2's change on going to x2c-QZVPPall with added diffuse functions. Hf to Hg instead have cc-pwCVTZ-PP and cc-pwCVQZ-PP, with core potentials. The valence is correlated, with any shells just under it, and the rest is frozen. It isn't extrapolated to a complete basis.", "thermal_terms": "An ideal gas at 1 bar, of rigid rotors with PBE0-D3(BJ)'s unscaled harmonic vibrations. The entropy of modes under about 100 cm⁻¹ is damped by Grimme's formula. Only one conformer counts, so entropies and free energies of floppy molecules are rough. All the methods share these terms, and the spin–orbit shift.", "charges_and_bond_orders": "Intrinsic charges and spin populations come from the DFT code's own form of intrinsic atomic orbitals, and bond orders are Wiberg–Mayer indices in similar orbitals.", "spin_orbit_coupling": "Only degenerate radicals' first-order lowering is counted, from their PBE0 orbitals, or for a free atom from the DFT code's built-in PBE atom."}, "check_against_measurements": "This reaction counts as unchecked, as the check had too few cases like it. On 30 measured transition metals' bond enthalpies (nearly all to F, Cl or methyl, and none of them to Zr or Hf), ωB97M-V is off by a mean of 18 kJ/mol (4.8%), and passes the marks that were set beforehand.", "check_of_the_search": "Of 139 random reactions that were searched again, with 2.5 times the effort and other random starts, 0 of 263 species and 2 of 32 saddles came out over 4 kJ/mol lower. The largest fall in a barrier was 41 kJ/mol (13%). The reaction enthalpies moved by a mean of 0.1 kJ/mol (0.04%). That leaves out 1 whose repeat hadn't ended.", "doubts": ["Some of these results are doubtful; see the notes after them."], "products_less_reactants": {"enthalpy_at_298_K_kJ_per_mol": {"ωB97M-V": 306.0, "PBE0-D3(BJ)": 281.9, "r²SCAN-D4": 269.9, "ωB97M(2)": 294.5, "CCSD(T)": 296.2}, "agreement": "The 5 values agree on its sign. They span 36 kJ/mol, or 12% of ωB97M-V's.", "its_parts_kJ_per_mol": {"ωB97M-V electronic energy": 318.2, "spin–orbit shift": 0.0, "PBE0-D3(BJ) zero-point energy": -13.3, "heating to 298 K": 1.1}, "PBE0-D3(BJ)_entropy_at_298_K_J_per_mol_K": 154, "ωB97M-V_Gibbs_energy_at_1_bar_kJ_per_mol": {"298 K": 260, "500 K": 226, "700 K": 192}, "D3(BJ)_dispersion's_part_of_PBE0's_value_kJ_per_mol": 13.6}, "the_broken_bond_in_PBE0-D3(BJ)": {"ligand": "Cp", "binds": "by 5 of its 5 possible donor atoms", "distances_Å": {"Mn–C": [2.363, 2.364, 2.395, 2.397, 2.416]}, "sum_of_those_bonds'_orders": 0.63, "ligand's_intrinsic_charge_e": -0.72, "ligand's_Bader_charge_e": -0.64, "electronic_energy_to_part_the_unrelaxed_fragments_kJ_per_mol": 312, "their_relaxation_afterwards_kJ_per_mol": {"the rest": 0, "the ligand": -18}}, "repeat_with_ωB97M-V's_structures": {"reaction": {"enthalpy_at_298_K_kJ_per_mol": {"ωB97M-V": 308.6, "PBE0-D3(BJ)": 278.7, "r²SCAN-D4": 272.1, "ωB97M(2)": 297.2}, "change_from_the_first_kJ_per_mol": {"ωB97M-V electronic energy": 0.3, "zero-point energy": 3.0}}}, "ceilings_on_the_rate": {"method": "A rough ceiling, as no path was searched: the equilibrium constant, times the rate at which the two products would rejoin if every collision of hard spheres 5 Å across did so, and at most kT/h. A barrier to rejoining, a change of spin or the need to line up makes the real rate lower, perhaps by powers of ten. It's the forward rate alone, in the high-pressure limit, so a small molecule at a reactor's pressure can be far slower, and a surface far faster. The rates aren't checked against measurements, and an error of 10 kJ/mol changes one 8-fold at 300 °C. The methods share their entropies, whose error can be tenfold too, and isn't in the spread.", "200 °C": {"log10_of_the_rate_per_s": {"ωB97M-V": -15.7, "PBE0-D3(BJ)": -13.0, "r²SCAN-D4": -11.7, "ωB97M(2)": -14.4, "CCSD(T)": -14.6}, "spread_across_methods_in_powers_of_ten": 4.0, "in_ωB97M-V": {"set_by": "the products' parting", "ΔH_kJ_per_mol": 305, "log10_of_the_prefactor_of_exp(−ΔH/RT)_per_s": 18.0}}, "300 °C": {"log10_of_the_rate_per_s": {"ωB97M-V": -9.7, "PBE0-D3(BJ)": -7.5, "r²SCAN-D4": -6.4, "ωB97M(2)": -8.7, "CCSD(T)": -8.8}, "spread_across_methods_in_powers_of_ten": 3.3, "in_ωB97M-V": {"set_by": "the products' parting", "ΔH_kJ_per_mol": 304, "log10_of_the_prefactor_of_exp(−ΔH/RT)_per_s": 18.0}}, "400 °C": {"log10_of_the_rate_per_s": {"ωB97M-V": -5.5, "PBE0-D3(BJ)": -3.7, "r²SCAN-D4": -2.7, "ωB97M(2)": -4.7, "CCSD(T)": -4.8}, "spread_across_methods_in_powers_of_ten": 2.8, "in_ωB97M-V": {"set_by": "the products' parting", "ΔH_kJ_per_mol": 303, "log10_of_the_prefactor_of_exp(−ΔH/RT)_per_s": 18.0}}}, "species": [{"species": "MnCp2", "name": "bis(cyclopentadienyl)manganese", "formula": "C10H10Mn", "spin": "sextet", "⟨S²⟩_in_ωB97M-V": 8.754, "spins_tried": ["doublet", "quartet", "sextet"], "electronic_energies_of_other_low_spins_over_this_one_kJ_per_mol": {"doublet": {"ωB97M-V": 0.1, "PBE0-D3(BJ)": 27.9, "r²SCAN-D4": -23.6, "ωB97M(2)": -104.0}}, "starts_relaxed": {"by the learned potential": 74, "by DFT, until clearly higher": 3}, "in_PBE0-D3(BJ)": {"bonds_to_the_centre": [{"ligand": "Cp", "count": 2, "binds": "by 5 of its 5 possible donor atoms", "distances_Å": {"Mn–C": [2.363, 2.364, 2.395, 2.397, 2.416]}, "sum_of_those_bonds'_orders": 0.63, "ligand's_intrinsic_charge_e": -0.72}], "angles_degrees": {"Cp–Mn–Cp": [172]}, "centre's_charge_e": {"intrinsic": 1.45, "Bader": 1.27}, "centre's_intrinsic_spin_population": 4.66, "dipole_moment_D": 0.3, "highest_filled_level_eV": -5.21, "orbital_gap_eV": 4.19, "zero_point_energy_kJ_per_mol": 437.1, "entropy_at_298_K_J_per_mol_K": 447, "strongest_harmonic_infrared_bands_[cm⁻¹,km/mol]": [[342, 86], [764, 5], [784, 417], [1032, 81], [3248, 11]], "atoms_Å": "Mn 0.000 0.000 0.000; C -1.564 0.811 1.625; C -2.177 -0.233 0.891; C -1.474 -1.431 1.167; C -0.428 -1.125 2.071; C -0.485 0.260 2.353; H -1.874 1.846 1.634; H -3.043 -0.137 0.252; H -1.710 -2.410 0.776; H 0.281 -1.828 2.481; H 0.178 0.800 3.011; C 1.031 1.647 -1.405; C 2.067 1.089 -0.621; C 2.179 -0.281 -0.954; C 1.210 -0.571 -1.945; C 0.500 0.623 -2.224; H 0.708 2.678 -1.390; H 2.670 1.617 0.102; H 2.886 -0.981 -0.535; H 1.057 -1.527 -2.423; H -0.290 0.736 -2.951"}}, {"species": "MnCp", "name": "(cyclopentadienyl)manganese", "formula": "C5H5Mn", "spin": "septet", "⟨S²⟩_in_ωB97M-V": 12.005, "spins_tried": ["singlet", "triplet", "quintet", "septet"], "starts_relaxed": {"by the learned potential": 48, "by DFT, until clearly higher": 4}, "in_PBE0-D3(BJ)": {"bonds_to_the_centre": [{"ligand": "Cp", "count": 1, "binds": "by 5 of its 5 possible donor atoms", "distances_Å": {"Mn–C": [2.387, 2.387, 2.387, 2.387, 2.387]}, "sum_of_those_bonds'_orders": 0.64, "ligand's_intrinsic_charge_e": -0.77}], "centre's_charge_e": {"intrinsic": 0.77, "Bader": 0.6}, "centre's_intrinsic_spin_population": 5.75, "dipole_moment_D": 0.19, "highest_filled_level_eV": -5.0, "orbital_gap_eV": 3.61, "zero_point_energy_kJ_per_mol": 218.5, "entropy_at_298_K_J_per_mol_K": 316, "strongest_harmonic_infrared_bands_[cm⁻¹,km/mol]": [[292, 39], [791, 6], [802, 199], [1034, 28], [1473, 7]], "atoms_Å": "Mn 0.000 0.000 0.000; C 0.716 -2.057 0.977; C 1.108 -2.080 -0.381; C 2.062 -1.054 -0.578; C 2.259 -0.399 0.659; C 1.427 -1.018 1.620; H 0.007 -2.724 1.444; H 0.751 -2.767 -1.134; H 2.560 -0.821 -1.506; H 2.935 0.423 0.841; H 1.357 -0.752 2.664"}}, {"species": "Cp", "name": "cyclopentadienyl radical", "formula": "C5H5", "smiles": "[CH]1C=CC=C1", "spin": "doublet", "⟨S²⟩_in_ωB97M-V": 0.767}], "notes_on_the_results": {"doubts": ["The methods disagree on the spin of MnCp2: the doublet is lower in r²SCAN-D4 and ωB97M(2). Every value is for the sextet."]}, "run_times": ["search over shapes, conformers and spins, with the learned potential OrbMol-v2, 3 runs (10 to 21 atoms): 20 to 228 s each on 4 vCPUs (AMD EPYC).", "PBE0-D3(BJ) relaxations and vibrations, in the DFT code (21 atoms): 1,432 s on 8 vCPUs (AMD EPYC).", "single points in four functionals, with PBE0's charges and bond orders, in the DFT code, 3 runs (21 atoms): 207 to 796 s each on 8 vCPUs (AMD EPYC, Intel Xeon).", "PBE0-D3(BJ) relaxations and vibrations, in the DFT code, 2 runs (10 to 11 atoms): 28 to 744 s each on 4 vCPUs (AMD EPYC).", "single points in four functionals, with PBE0's charges and bond orders, in the DFT code, 4 runs (10 to 11 atoms): 54 to 188 s each on 4 vCPUs (AMD EPYC).", "CCSD(T) in a triple-zeta basis, and MP2 in a quadruple-zeta one, in the DFT code (21 atoms): 76 s on one H200.", "CCSD(T) in a triple-zeta basis, and MP2 in a quadruple-zeta one, in the DFT code (11 atoms): 332 s on 16 vCPUs (AMD EPYC).", "CCSD(T) in a triple-zeta basis, and MP2 in a quadruple-zeta one, in the DFT code (10 atoms): 66 s on 8 vCPUs (AMD EPYC).", "PBE0-D3(BJ) single points of the two unrelaxed fragments, in the DFT code (10 atoms): 12 s on 8 vCPUs (AMD EPYC).", "ωB97M-V relaxation and vibrations, in the DFT code (21 atoms): 702 s on 16 vCPUs (Intel Xeon).", "ωB97M-V relaxation and vibrations, in the DFT code, 2 runs (10 to 11 atoms): 289 to 351 s each on 8 vCPUs (AMD EPYC, Intel Xeon)."]}